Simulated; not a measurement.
{"formula": "BaSn5", "space_group": "P6/mmm", "property": "surface energy and work function", "of": {"face": "(1 1 -2 0)", "termination": "BaSn5, with BaSn5 at 2.70 Å beneath it as cut"}, "method": {"name": "r²SCAN on a slab", "program": "dft", "known_error": "In our r²SCAN tests, work functions were 0.2 eV too low on average and up to 0.7 (37 faces of 16 crystals), and five elements' mean surface energies within 21% of measurement; compounds' are untested."}, "notes": ["The surface stress is rough: in our test on one face of a metal, it went from 0.8 to 1.9 N/m with the mesh and the thickness.", "The cut breaks 17.8 Sn–Sn (3.12 to 3.45 Å) and 11.8 Ba–Sn (3.78 Å) bonds per nm², for the two new faces together.", "The slab is bare and stoichiometric. A learned potential (PET-OMat) chose its cut and starting positions, from which r²SCAN relaxed it. A reconstruction may have been missed, and no other thickness was tried.", "The values leave out spin–orbit coupling.", "The remaining notes are on the crystal's structure and ground state.", "A real form can lie above another if it is made at high pressure or temperature. DFT can also misrank two forms, as r²SCAN puts rutile above anatase, and hcp Co above bcc.", "r²SCAN puts grey tin, the reference for Sn, about 0.1 eV per atom too far below white tin, the metal (against the real difference in Mehl et al., arXiv:2010.07168). So a metal's formation energy can be about 0.1 eV too high for each Sn atom, as our fit to measured intermetallics also finds, with a wide scatter. That changes its energy above the hull only where elemental Sn is a competing phase."], "caution": "Some of these results are doubtful; see the notes after them.", "structure": {"cell": {"a": 5.395, "c": 7.233}, "sites": [["Ba", "1a", 0, 0, 0], ["Sn", "1b", 0, 0, 0.5], ["Sn", "4h", "1/3", "2/3", 0.2966]], "relaxed_in": "r²SCAN", "starting_structure": "a calculated one from the Materials Project", "slab": {"atoms": 30, "thickness_A": 13.5, "surface_cell": {"a": 7.23, "b": 9.35, "gamma": 90.0}}}, "values": {"surface_energy_J_per_m2": 0.36, "work_function_eV": 3.67, "tensile_surface_stress_averaged_over_directions_N_per_m": 0.4, "outer_atoms_move_out_from_slab_middle_A": {"Sn": {"least": -0.24, "greatest": -0.01}, "Ba": -0.25}}, "ground_state": {"method": "r²SCAN", "program": "dft", "energy_above_hull_meV_per_atom": 69, "magnetic_order": "none"}, "notes_on_the_results": {"notes": ["The atoms of so soft a crystal can stay where the learned potential left them, with forces under the limit, so the outer atoms' moves are unsure.", "The remaining notes are on the crystal's structure and ground state.", "Another structure of this formula, one built by analogy with a form of BaGe₅, in space group Imma, lies 20 meV per atom below the crystal."]}, "run_times": {"this_property": ["The learned potential PET-OMat, first guess at the structure, which DFT may not use (6 atoms): 14 s on 4 vCPUs (AMD EPYC).", "The learned potential PET-OMat, screening and relaxations of candidate slabs, 3 runs (at most 112 atoms): from 23 s (1 face) to 4.6 min (13 faces) on 16 vCPUs (AMD EPYC), summing to 5.9 min.", "r²SCAN relaxation in a fixed cell, 4 runs (cell with vacuum): from 23 s (18 atoms, 35 k-points, 5 steps) to 60 s (36 atoms, 20 k-points, 5 steps) on 16 vCPUs (AMD EPYC), summing to 2.5 min.", "r²SCAN single point, 6 runs: from 14 s (12 atoms, 594 k-points) to 70 s (30 atoms, 48 k-points, cell with vacuum) on 16 vCPUs (AMD EPYC), summing to 4.4 min.", "r²SCAN single point, 2 runs (6 atoms): 62 s (1,200 k-points) and 70 s (1,232 k-points) on 4 vCPUs (AMD EPYC).", "Together these used 3.6 vCPU-hours.", "These runs were for 4 cuts of its faces together."]}}